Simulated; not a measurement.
{"formula": "PtP2S6", "space_group": "C2", "property": "effective masses", "method": {"name": "r²SCAN+rVV10 without spin–orbit coupling or phonons, as the bare bands' conductivity masses, averaged over each edge's carriers at 300 K", "program": "The DFT code and BoltzTraP2 26.3.1", "known_error": "In our tests against HSE06 with spin–orbit coupling, r²SCAN's mean masses were 8% off for the electrons of 12 semiconductors and 13% off for the holes of nine, which were mostly too light."}, "notes": ["The layers lie in the ab plane.", "A carrier's mass is the harmonic mean over directions.", "The distance to the next band is the least at one k-point, among the states within 0.1 eV of the edge.", "Spin–orbit coupling on its heavy atoms can change the masses markedly.", "Coordinates of k are in the reciprocal axes of the conventional cell.", "The remaining notes are on the crystal's structure and ground state.", "The gap in r²SCAN+rVV10 is typically 20 to 30% too narrow, by our tests."], "values": {"electron_mass_mₑ": 1.0, "electron_masses_by_direction_mₑ": {"at 2° from a": 0.75, "along b": 1.1, "at 2° from the normal to the ab plane": 1.5}, "electron_mass_within_layers_mₑ": 0.9, "electron_density_of_states_mass_mₑ": 1.9, "effective_density_of_conduction_states_at_300_K_per_cm3": 6.4e+19, "conduction_bottom_at": "near k = (0.34, 0, −0.24)", "distance_to_the_next_conduction_band_eV": 0.34, "hole_mass_mₑ": 1.7, "hole_masses_by_direction_mₑ": {"along b": 1.2, "at 5° from the normal to the bc plane": 1.4, "at 5° from c": 4.2}, "hole_mass_within_layers_mₑ": 1.4, "hole_density_of_states_mass_mₑ": 3.7, "effective_density_of_valence_states_at_300_K_per_cm3": 1.8e+20, "valence_top_at": "near k = (0.39, 1, −0.22)", "distance_to_the_next_valence_band_eV": 0.06}, "structure": {"cell": {"a": 5.784, "b": 10.016, "c": 6.705, "beta": 106.22}, "sites": [["Pt", "2a", 0, 0, 0], ["P", "4c", 0.0548, 0.6667, 0.1679], ["S", "4c", 0.2378, 0.8411, 0.2447], ["S", "4c", 0.2372, 0.1596, 0.2427], ["S", "4c", 0.2398, -0.0002, 0.7568]], "relaxed_in": "r²SCAN+rVV10", "starting_structure": "a calculated one from the Alexandria database"}, "ground_state": {"method": "r²SCAN+rVV10", "program": "dft", "energy_above_hull_meV_per_atom": 8, "magnetic_order": "none"}, "run_times": {"this_property": ["r²SCAN+rVV10 single point with band energies, 5 runs (9 atoms, 48 k-points): from 7 s (bands at 88 k-points) to 12 s (bands at 320 k-points) on 16 vCPUs (AMD EPYC), summing to 48 s.", "r²SCAN+rVV10 single point with band energies (9 atoms, 48 k-points, bands at 2 k-points): 7 s on 4 vCPUs (AMD EPYC).", "BoltzTraP2, band interpolation and Boltzmann transport (9 atoms, 5 bands, 584 irreducible k-points): 14 s on 4 vCPUs (AMD EPYC).", "Together these used 14 vCPU-minutes."]}}